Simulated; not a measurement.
{"series": "Capture at the (+2/+1) level of As_Ge in germanium, alone and with a neighbouring defect", "what_changes": "the neighbour", "about": "These values are gathered from the members' own records, and the series may have further members that aren't given here. A pair of members is compared in the methods that have both. The methods disagree on it if two put it in opposite orders, each by more than any stated margin, and it's otherwise too close to tell if one is within that margin. Signs are counted likewise. A percentage is null where the mean size is within the margin. Agreement between methods doesn't show that they're right.", "quantities": [{"quantity": "the level above the valence band, in eV", "methods_and_checks": ["DFT, in supercells of 120 to 224 sites, with the screened hybrid HSE06, r²SCAN with 1/ε∞ of exact exchange (DD-r²SCAN), the middle-range hybrid HISS and plain r²SCAN. Each has its own band edges and its own curves, along the line between the two charges' minima. A small v is a vacancy. HSE06's levels passed their lab check, missing 55 measured ones, mostly in Si, Ge and GaN, by 0.13 eV on average (10% of the gap), while HISS's and r²SCAN's failed it. HSE06's differences within a host missed by 0.14 eV, nearly their own mean size, its only three in oxides were about 0.4 eV too shallow, and no gate oxide or silicon nitride was checked."], "members": [{"member": "As_Ge–P_Ge", "note": "Its own record has further notes.", "HSE06": 0.23, "DD-r²SCAN": 0.12, "HISS": 0.37, "r²SCAN": 0.01}, {"member": "As_Ge–As_Ge", "note": "Its own record has further notes.", "HSE06": 0.29, "HISS": 0.45, "r²SCAN": 0.06}, {"member": "As_Ge–Bi_Ge", "note": "+1 is never the stable charge. Its own record has further notes.", "HSE06": 0.43, "DD-r²SCAN": 0.33, "HISS": 0.61, "r²SCAN": 0.18}]}, {"quantity": "the mean of the two charges' relaxation energies, in eV", "methods_and_checks": ["DFT, in supercells of 120 to 224 sites, with the screened hybrid HSE06, r²SCAN with 1/ε∞ of exact exchange (DD-r²SCAN), the middle-range hybrid HISS and plain r²SCAN. Each has its own band edges and its own curves, along the line between the two charges' minima. A small v is a vacancy. These missed their lab check: 20 in HSE06, mostly in GaN, were too large by 0.17 eV on average (53% of their mean), as an offset and not a factor, though changes within a host were good to 28%."], "members": [{"member": "As_Ge–P_Ge", "note": "Its own record has further notes. HSE06's, DD-r²SCAN's, HISS's and r²SCAN's rest on an extended curve."}, {"member": "As_Ge–As_Ge", "note": "Its own record has further notes. HSE06's, DD-r²SCAN's and r²SCAN's rest on an extended curve."}, {"member": "As_Ge–Bi_Ge", "note": "+1 is never the stable charge. Its own record has further notes. HSE06's, DD-r²SCAN's and HISS's rest on an extended curve."}]}, {"quantity": "the classical barrier to capturing an electron, in eV, where the level is in the gap and the curves give one under 2.5", "methods_and_checks": ["DFT, in supercells of 120 to 224 sites, with the screened hybrid HSE06, r²SCAN with 1/ε∞ of exact exchange (DD-r²SCAN), the middle-range hybrid HISS and plain r²SCAN. Each has its own band edges and its own curves, along the line between the two charges' minima. A small v is a vacancy. These missed their lab check: half of 16 in HSE06 were 0.12 to 2.3 eV where the measured activation energy is under 0.09, so a high one doesn't show that the real capture is slow."], "members": [{"member": "As_Ge–P_Ge", "note": "Its own record has further notes. HSE06's, HISS's and r²SCAN's rest on an extended curve."}, {"member": "As_Ge–As_Ge", "note": "Its own record has further notes. HSE06's, DD-r²SCAN's and r²SCAN's rest on an extended curve."}, {"member": "As_Ge–Bi_Ge", "note": "+1 is never the stable charge. Its own record has further notes. HSE06's is 0.2 to 0.3, by where the extension begins. HISS's rests on an extended curve."}]}, {"quantity": "the classical barrier to capturing a hole, in eV, where the level is in the gap and the curves give one under 2.5", "methods_and_checks": ["DFT, in supercells of 120 to 224 sites, with the screened hybrid HSE06, r²SCAN with 1/ε∞ of exact exchange (DD-r²SCAN), the middle-range hybrid HISS and plain r²SCAN. Each has its own band edges and its own curves, along the line between the two charges' minima. A small v is a vacancy. These missed their lab check: half of 16 in HSE06 were 0.12 to 2.3 eV where the measured activation energy is under 0.09, so a high one doesn't show that the real capture is slow."], "members": [{"member": "As_Ge–P_Ge", "note": "Its own record has further notes. r²SCAN's rests on an extended curve.", "HSE06": 0.01, "DD-r²SCAN": 0.03, "HISS": 0.0, "r²SCAN": 0.05}, {"member": "As_Ge–As_Ge", "note": "Its own record has further notes.", "HSE06": 0.01, "DD-r²SCAN": 0.0, "HISS": 0.02, "r²SCAN": 0.01}, {"member": "As_Ge–Bi_Ge", "note": "+1 is never the stable charge. Its own record has further notes.", "HSE06": 0.09, "DD-r²SCAN": 0.04}]}]}